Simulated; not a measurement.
{"material": "amorphous SiO₂/largely crystalline HfO₂ with an oxide layer of P, at 10.9×10¹⁴ cations/cm²", "family": "thinner and thicker dipole layers between amorphous silica and largely crystalline hafnia", "design": {"dopant": "P", "codopant": null, "share": 50, "cations": 12}, "added_cations_1e14_per_cm2": {"P": 10.88}, "method": "Learned potentials made this structure. NEP89 quenched the two films, and PET-MAD relaxed them, and then, with every mass set to 25 u, melted the middle of the stack at 5000 K, held it at 3200 K for 4.5 ps, cooled it to 1400 K in 9 ps and then to 100 K, and relaxed it. r²SCAN at 500 eV (PAW, Γ point, dipole correction) then relaxed it for up to 12 steps, towards 0.12 eV/Å. Atoms tagged 0 stayed where the potentials put them, and those tagged 2 moved as one body. The undoped stacks' and crystalline oxides' values were calculated beforehand in the DFT code, with the same PAW files. A threshold shift is the vacuum step of a blank, which is the same stack with a layer of HfO₂, less this stack's. In trials with P alone, at eight cations a cell, no chain of bonds joined the silica to the hafnia in 3 of 16 cells. The shift of such a cell is that of two separate faces with the oxide between them, and not of a bonded gate stack. The blank's layer has as many cations as this one. What HSE06 adds to the blank is taken from a blank with eight. No cell was tested for whether bonds still join the silica to the hafnia.", "check_against_measurements": "At this dose the method failed its check. With La, Al and Y, mean shifts from the blank were 0.37 V off, where predicting no shift gives 0.29, though the three came out in the measured order. From the stack with no layer, which wasn't the check's zero, they were 0.20 V off. The measured values were interpolated or scaled from other doses, and the other elements and quantities are unchecked at this one. No measured shift was compared for P.", "limits": "There is no silicon channel, gate metal or fixed charge, and the layer was put at the interface by hand. The potentials have no explicit long-range electrostatics. PET-MAD's energies favour large dipoles more than r²SCAN's do, so it probably exaggerates differences between layers. The slab's free faces can set its gap. The melt's height is fixed by an assumed volume for each oxide, which the added thickness mostly repeats.", "note": "This is one small glass. Its step scatters from glass to glass by 0.6 to 1.2 V, depending on the layer, so only the mean of many is a prediction. A state's shares are as the DFT code divides it among the atoms, and another division would give other shares.", "zero_of_the_shifts": "The blank only adds HfO₂ to HfO₂, which should shift nothing, yet its vacuum step lies 0.41 ± 0.05 V from that of the stack with no layer, for an unknown cause. So the zero of these shifts is unsure by about that much, and those from the blank were mostly more negative than the measured ones.", "threshold_shift_of_all_cells_V": {"mean": -1.039, "standard_error": 0.156, "cells": 119, "mean_from_the_stack_with_no_layer": -0.634}, "r2SCAN": {"vacuum_step_hafnia_less_silica_eV": -1.257, "slab_gap_eV": 3.965, "highest_filled_state_shares": {"Si": 0.01, "O": 0.95, "Hf": 0.0, "P": 0.04}, "lowest_empty_state_shares": {"Si": 0.0, "O": 0.42, "Hf": 0.57, "P": 0.01}, "threshold_shift_V": -0.655, "largest_force_left_eV_per_angstrom": 0.113, "dopants": {"P": {"effective_coordination_number": 3.87, "oxygen_bond_angstrom": 1.537, "share_of_its_oxygens_on_Si": 0.1, "share_of_its_oxygens_on_Hf": 0.67}}, "Si_O_Si_bridges": 46, "oxygens_on_one_Si": 4, "O_O_bonds": 0}, "structure_from_the_learned_potentials": {"cell_angstrom": [10.5, 10.5, 32.0], "elements": "Si O Si O O O O O O Si O O O O Si Si O Si O Si O O O O Si O Si Si O O Si O O Si Si Si O O O Si O Si O O O Si Si Si Si O O O O O O O O O O O Si Si O O Si O O Si O O O O O O O Hf Hf O O Hf O O O Hf O O Hf O Hf O O Hf O Hf O O Hf Hf O O Hf O O Hf O O O O Hf Hf Hf O O O O O Hf O Hf O O O O O O O O Hf Hf O O O Hf Hf Hf O O O O O O Hf Hf O P O O O O O O O O P O O O O O P O O O P O P P O P O O P P O O O P O O O O O P O O P", "tags": "000101000011010100011110011110011111011001010010000110010001110111100011112121111121212121212111112212112121222211122122222112111221221212221222111111111111111111111111111111111111111111", "positions_angstrom": [[9.522, 5.212, 6.284], [1.116, 10.161, 7.495], [8.882, 2.516, 6.277], [2.286, 9.373, 11.564], [2.77, 6.05, 5.452], [8.228, 2.939, 12.243], [8.828, 3.955, 5.5], [6.67, 3.954, 8.85], [2.35, 8.626, 5.57], [1.227, 9.735, 5.905], [0.689, 7.413, 12.496], [9.256, 5.527, 12.325], [7.623, 1.512, 6.01], [4.146, 8.333, 9.877], [9.323, 7.994, 6.224], [3.441, 4.444, 9.012], [2.025, 3.406, 5.189], [4.542, 7.228, 8.735], [2.175, 1.933, 7.24], [2.707, 9.114, 10.009], [8.572, 1.179, 10.336], [1.08, 1.867, 9.599], [2.608, 2.617, 11.881], [5.944, 7.46, 7.916], [6.15, 8.318, 6.536], [5.932, 7.058, 16.466], [9.692, 7.053, 11.918], [10.46, 8.132, 9.223], [2.787, 0.047, 9.25], [8.635, 5.38, 7.652], [1.447, 2.0, 5.783], [7.476, 9.237, 10.271], [6.206, 2.088, 10.799], [7.344, 9.122, 11.896], [9.245, 4.059, 11.613], [1.473, 3.014, 10.695], [1.71, 0.561, 5.062], [4.278, 3.107, 9.349], [5.914, 8.388, 12.244], [3.375, 7.465, 6.02], [9.518, 6.581, 5.442], [7.578, 1.593, 11.571], [7.717, 8.217, 6.116], [4.355, 5.746, 9.36], [3.365, 7.484, 7.645], [2.111, 4.739, 6.165], [1.88, 8.466, 12.851], [8.258, 4.146, 8.627], [6.875, 0.624, 7.176], [3.033, 4.495, 7.461], [9.944, 7.774, 7.73], [7.314, 0.188, 12.375], [0.229, 3.435, 11.587], [5.924, 9.937, 6.628], [8.842, 2.826, 7.875], [9.998, 9.641, 9.609], [4.935, 7.755, 5.565], [0.576, 4.932, 6.664], [10.242, 9.147, 5.536], [1.558, 8.119, 9.416], [8.52, 10.269, 9.56], [5.817, 2.644, 9.324], [5.98, 1.523, 8.169], [9.796, 7.111, 10.29], [4.961, 7.855, 13.42], [8.895, 4.339, 10.064], [8.547, 8.129, 12.407], [1.67, 0.915, 8.392], [10.326, 1.927, 5.905], [8.086, 10.448, 8.022], [2.111, 4.302, 9.933], [3.355, 7.833, 13.254], [7.095, 3.165, 22.332], [8.437, 6.098, 23.214], [1.447, 4.663, 26.934], [2.904, 9.371, 22.98], [8.452, 6.108, 25.404], [2.541, 0.169, 19.288], [3.964, 7.051, 18.601], [9.813, 10.252, 21.346], [10.336, 0.628, 17.626], [0.879, 0.846, 15.348], [6.695, 2.272, 24.928], [0.842, 2.555, 22.929], [1.44, 2.219, 26.871], [3.787, 4.118, 18.107], [3.196, 3.515, 26.51], [1.488, 0.762, 23.4], [6.697, 3.522, 26.514], [2.247, 3.78, 22.581], [4.95, 9.913, 26.93], [3.111, 5.539, 22.354], [10.194, 7.515, 24.913], [3.164, 8.967, 18.329], [8.58, 1.47, 20.884], [9.611, 9.577, 19.636], [10.162, 7.346, 22.753], [6.687, 9.119, 22.923], [6.7, 10.242, 25.117], [8.453, 9.92, 26.928], [6.709, 5.254, 22.434], [3.2, 4.986, 25.118], [1.394, 6.33, 23.252], [4.83, 5.654, 17.518], [10.197, 10.241, 25.106], [4.932, 5.611, 23.382], [3.195, 2.265, 24.922], [6.394, 7.436, 21.95], [4.95, 0.856, 25.408], [10.2, 8.769, 26.496], [1.448, 0.853, 25.395], [10.189, 2.269, 24.916], [3.249, 0.299, 21.61], [9.771, 9.491, 15.648], [4.894, 9.274, 19.612], [8.448, 2.227, 26.88], [4.95, 6.104, 25.407], [8.418, 1.086, 23.218], [3.202, 8.767, 26.5], [6.71, 7.52, 24.922], [3.204, 7.513, 24.918], [3.202, 10.238, 25.11], [4.944, 4.665, 26.938], [4.87, 9.708, 23.405], [4.68, 9.199, 16.963], [1.45, 7.472, 26.866], [6.447, 10.258, 21.205], [8.905, 9.6, 17.674], [4.975, 7.283, 20.502], [8.46, 7.476, 26.878], [6.699, 4.993, 25.124], [7.558, 5.034, 20.565], [8.448, 0.86, 25.402], [1.449, 6.099, 25.4], [3.812, 2.239, 18.216], [4.943, 2.222, 26.884], [9.498, 7.713, 17.757], [4.955, 7.473, 26.876], [8.449, 4.67, 26.935], [10.199, 4.986, 25.114], [3.522, 7.753, 21.881], [6.705, 8.77, 26.506], [10.196, 3.516, 26.506], [1.451, 9.913, 26.921], [2.435, 1.04, 20.554], [3.559, 4.529, 13.248], [10.004, 5.656, 16.282], [4.71, 2.178, 16.327], [3.906, 2.155, 13.922], [5.328, 1.194, 19.285], [0.847, 8.994, 22.289], [7.19, 10.116, 18.811], [9.971, 0.183, 13.325], [8.319, 2.262, 22.174], [2.997, 2.385, 20.145], [2.155, 5.778, 20.489], [5.308, 6.228, 13.662], [6.659, 6.901, 19.177], [1.568, 3.252, 14.188], [0.085, 10.158, 14.542], [4.845, 5.405, 20.996], [10.398, 6.812, 20.778], [6.324, 1.563, 14.434], [1.118, 6.68, 19.862], [0.954, 1.266, 21.028], [2.741, 3.086, 13.362], [5.867, 8.563, 16.208], [8.744, 8.93, 22.522], [6.021, 10.4, 19.72], [5.448, 8.719, 14.702], [2.059, 1.807, 17.292], [9.85, 6.239, 17.596], [1.161, 0.651, 16.872], [5.518, 3.944, 14.68], [6.473, 4.654, 18.247], [8.766, 5.499, 18.516], [5.187, 2.328, 14.896], [1.906, 9.794, 16.989], [0.65, 5.972, 18.517], [3.86, 5.533, 15.626], [9.563, 3.195, 22.339], [1.679, 8.032, 19.414], [4.518, 5.102, 14.345], [7.201, 9.214, 16.432], [1.367, 9.254, 14.177], [7.348, 5.53, 19.155]]}, "structure_after_r2SCAN": {"cell_angstrom": [10.5, 10.5, 32.0], "elements": "Si O Si O O O O O O Si O O O O Si Si O Si O Si O O O O Si O Si Si O O Si O O Si Si Si O O O Si O Si O O O Si Si Si Si O O O O O O O O O O O Si Si O O Si O O Si O O O O O O O Hf Hf O O Hf O O O Hf O O Hf O Hf O O Hf O Hf O O Hf Hf O O Hf O O Hf O O O O Hf Hf Hf O O O O O Hf O Hf O O O O O O O O Hf Hf O O O Hf Hf Hf O O O O O O Hf Hf O P O O O O O O O O P O O O O O P O O O P O P P O P O O P P O O O P O O O O O P O O P", "tags": "000101000011010100011110011110011111011001010010000110010001110111100011112121111121212121212111112212112121222211122122222112111221221212221222111111111111111111111111111111111111111111", "positions_angstrom": [[9.522, 5.212, 6.284], [1.116, 10.161, 7.495], [8.882, 2.516, 6.277], [2.261, 9.38, 11.53], [2.77, 6.05, 5.452], [8.232, 2.926, 12.241], [8.828, 3.955, 5.5], [6.67, 3.954, 8.85], [2.35, 8.626, 5.57], [1.227, 9.735, 5.905], [0.656, 7.394, 12.448], [9.238, 5.518, 12.313], [7.623, 1.512, 6.01], [4.139, 8.337, 9.866], [9.323, 7.994, 6.224], [3.435, 4.446, 9.01], [2.025, 3.406, 5.189], [4.542, 7.228, 8.735], [2.175, 1.933, 7.24], [2.698, 9.111, 9.983], [8.575, 1.19, 10.322], [1.061, 1.866, 9.586], [2.636, 2.574, 11.806], [5.944, 7.46, 7.916], [6.15, 8.318, 6.536], [5.772, 7.246, 16.311], [9.65, 7.044, 11.894], [10.454, 8.133, 9.22], [2.791, 0.05, 9.24], [8.635, 5.38, 7.652], [1.447, 2.0, 5.783], [7.505, 9.243, 10.23], [6.208, 2.102, 10.794], [7.327, 9.122, 11.84], [9.247, 4.046, 11.612], [1.461, 3.012, 10.673], [1.71, 0.561, 5.062], [4.275, 3.112, 9.342], [5.869, 8.408, 12.075], [3.375, 7.465, 6.02], [9.518, 6.581, 5.442], [7.578, 1.589, 11.553], [7.717, 8.217, 6.116], [4.346, 5.75, 9.363], [3.365, 7.484, 7.645], [2.111, 4.739, 6.165], [1.847, 8.444, 12.786], [8.258, 4.146, 8.627], [6.875, 0.624, 7.176], [3.033, 4.495, 7.461], [9.944, 7.774, 7.73], [7.282, 0.182, 12.343], [0.24, 3.432, 11.6], [5.924, 9.937, 6.628], [8.842, 2.826, 7.875], [10.026, 9.656, 9.6], [4.935, 7.755, 5.565], [0.576, 4.932, 6.664], [10.242, 9.147, 5.536], [1.554, 8.101, 9.405], [8.548, 10.282, 9.546], [5.814, 2.648, 9.317], [5.98, 1.523, 8.169], [9.759, 7.118, 10.271], [4.928, 7.889, 13.256], [8.912, 4.317, 10.06], [8.489, 8.099, 12.387], [1.67, 0.915, 8.392], [10.326, 1.927, 5.905], [8.086, 10.448, 8.022], [2.096, 4.307, 9.922], [3.32, 7.78, 13.157], [7.156, 3.589, 22.161], [8.49, 6.51, 23.036], [1.511, 5.074, 26.741], [2.94, 9.791, 22.789], [8.516, 6.519, 25.211], [2.494, 0.554, 19.02], [3.902, 7.373, 18.438], [9.76, 10.648, 21.102], [10.22, 0.913, 17.3], [0.795, 0.948, 15.032], [6.759, 2.684, 24.735], [0.893, 2.926, 22.706], [1.505, 2.631, 26.679], [3.575, 4.366, 17.91], [3.26, 3.927, 26.318], [1.6, 1.155, 23.202], [6.761, 3.934, 26.322], [2.263, 4.193, 22.423], [5.014, 10.325, 26.738], [3.147, 5.95, 22.144], [10.258, 7.926, 24.72], [3.087, 9.265, 18.128], [8.549, 1.886, 20.668], [9.506, 9.972, 19.402], [10.219, 7.783, 22.574], [6.708, 9.522, 22.72], [6.764, 10.653, 24.925], [8.517, 10.331, 26.736], [6.778, 5.686, 22.265], [3.264, 5.398, 24.926], [1.451, 6.774, 23.06], [4.642, 5.886, 17.38], [10.261, 10.653, 24.914], [4.982, 6.008, 23.178], [3.259, 2.676, 24.73], [6.412, 7.828, 21.787], [5.014, 1.268, 25.216], [10.264, 9.18, 26.304], [1.512, 1.265, 25.203], [10.253, 2.68, 24.724], [3.246, 0.626, 21.328], [9.675, 9.622, 15.432], [4.839, 9.645, 19.335], [8.512, 2.638, 26.687], [5.014, 6.516, 25.214], [8.482, 1.499, 23.009], [3.266, 9.179, 26.308], [6.774, 7.932, 24.729], [3.268, 7.925, 24.725], [3.266, 10.649, 24.917], [5.008, 5.077, 26.746], [4.911, 10.206, 23.182], [4.562, 9.438, 16.698], [1.514, 7.883, 26.674], [6.434, 10.576, 20.923], [8.8, 9.881, 17.434], [5.021, 7.706, 20.304], [8.524, 7.888, 26.686], [6.763, 5.404, 24.932], [7.587, 5.468, 20.38], [8.512, 1.272, 25.209], [1.513, 6.511, 25.207], [3.653, 2.491, 17.976], [5.007, 2.634, 26.692], [9.397, 8.002, 17.647], [5.019, 7.884, 26.684], [8.513, 5.082, 26.743], [10.263, 5.398, 24.922], [3.558, 8.177, 21.676], [6.769, 9.181, 26.314], [10.26, 3.928, 26.314], [1.515, 10.325, 26.729], [2.397, 1.385, 20.322], [3.691, 4.525, 13.032], [10.05, 6.058, 16.074], [4.703, 2.429, 16.183], [4.105, 2.168, 13.732], [5.236, 1.571, 19.081], [0.856, 9.413, 22.059], [7.104, 10.552, 18.501], [10.002, 0.086, 13.026], [8.362, 2.677, 21.968], [2.913, 2.749, 19.937], [2.092, 6.146, 20.328], [5.377, 6.286, 13.493], [6.721, 7.345, 19.005], [1.799, 3.279, 14.171], [0.05, 10.183, 14.321], [4.806, 5.841, 20.761], [10.332, 7.184, 20.618], [6.461, 1.6, 14.507], [1.035, 7.013, 19.688], [0.925, 1.594, 20.826], [2.889, 3.088, 13.248], [5.753, 8.742, 16.009], [8.747, 9.348, 22.332], [5.96, 10.781, 19.459], [5.386, 8.838, 14.486], [1.96, 2.046, 16.937], [9.782, 6.549, 17.409], [1.059, 0.874, 16.574], [5.662, 4.005, 14.451], [6.282, 5.038, 18.207], [8.612, 5.738, 18.151], [5.305, 2.422, 14.792], [1.792, 10.027, 16.797], [0.524, 6.242, 18.398], [3.909, 5.512, 15.41], [9.622, 3.584, 22.103], [1.58, 8.355, 19.189], [4.615, 5.128, 14.146], [7.096, 9.366, 16.243], [1.338, 9.242, 14.109], [7.29, 5.926, 18.97]]}, "run_times": ["melt and quench of 2 cells with the learned potential PET-MAD, 64 runs (186 atoms): 3,452 to 8,199 s each on 4 vCPUs (AMD EPYC, Intel Xeon).", "r²SCAN relaxation, 126 runs (186 atoms): 158 to 898 s each on 16 vCPUs (AMD EPYC, Intel Xeon).", "HSE06 single point, 4 runs (186 atoms): 742 to 1,096 s each on 16 vCPUs (AMD EPYC)."]}